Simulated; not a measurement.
{"formula": "NaB15", "space_group": "Imma", "property": "relaxed structure and ground state", "method": {"name": "r²SCAN+rVV10", "program": "dft", "in_general": "The crystal is relaxed with density functional theory in a plane-wave PAW code, using r²SCAN+rVV10, with spin. That is r²SCAN, a meta-GGA functional, with the nonlocal rVV10 term for dispersion forces. DFT starts from a learned potential's guess (PET-MAD or PET-OMat) where that lies near the starting structure, and from the starting structure too where the guess goes far. A few collinear magnetic orders are tried wherever a moment survives, and the relaxation keeps the starting symmetry unless such an order lowers it. All this is at 0 K, for perfectly ordered crystals, without zero-point energy, spin–orbit coupling or a Hubbard U."}, "structure": {"cell": {"a": 5.831, "b": 10.255, "c": 8.417}, "sites": [["Na", "4e", 0, 0.25, 0.1619], ["B", "4e", 0, 0.25, 0.755], ["B", "8h", 0, 0.1023, 0.6516], ["B", "8h", 0, 0.1455, 0.8962], ["B", "8h", 0, 0.1648, 0.4524], ["B", "16j", 0.1606, 0.0473, 0.3344], ["B", "16j", 0.2475, 0.0815, 0.5358]], "relaxed_in": "r²SCAN+rVV10", "starting_structure": "a calculated one from the Materials Project", "before_relaxation": {"space_group": "Imma", "cell": {"a": 5.837, "b": 10.263, "c": 8.427}, "sites": [["Na", "4e", 0, 0.25, 0.1617], ["B", "4e", 0, 0.25, 0.7557], ["B", "8h", 0, 0.1026, 0.6514], ["B", "8h", 0, 0.1452, 0.8965], ["B", "8h", 0, 0.1648, 0.4522], ["B", "16j", 0.1605, 0.0471, 0.3343], ["B", "16j", 0.2473, 0.0815, 0.5357]]}}, "values": {"volume_Å3_per_atom": 7.86, "density_g_per_cm3": 2.44, "formation_energy_eV_per_atom": -0.074, "cohesive_energy_eV_per_atom": 6.05, "band_gap_eV": 0.0, "magnetic_order": "none"}, "notes_on_the_results": {"notes": ["Relaxed NaB₁₅: space group Imma, 32 atoms in the primitive cell, 7.86 Å³ per atom, 2.44 g/cm³", "Neighbours: Na has 16 B at 2.48 to 2.87 Å [4 more B at 3.19 Å]. B1 has 4 B (2 at 1.60 and 2 at 1.75 Å). B2 has 7 B (6 at 1.75 to 1.80 and 1 at 2.11 Å). B3 has 5 B (3 at 1.60 to 1.71 and 2 at 2.11 to 2.14 Å) and 1 Na at 2.48 Å. B4 has 6 B (1 at 1.75, 1 at 1.79 and 4 at 1.82 Å) and 1 Na at 2.60 Å. B5 has 6 B at 1.76 to 1.87 Å and 2 Na at 2.70 and 2.87 Å. B6 has 6 B at 1.71 to 1.82 Å and 1 Na at 2.81 Å. The shortest Na–Na distance is 3.27 Å.", "Formation energy: −0.074 eV per atom, from bcc Na (space group Im-3m) and α-rhombohedral B (space group R-3m).", "Magnetism: no moments survive from a start with parallel spins.", "Band gap (r²SCAN+rVV10): none, as the valence and conduction bands overlap, by at least 0.06 eV. The density of states at the Fermi level, averaged over about 0.1 eV, is under 0.02 per eV per atom."]}, "run_times": {"this_calculation": ["The learned potential PET-MAD, first guess at the structure, which DFT may not use (32 atoms): 14 s on 4 vCPUs (Intel Xeon).", "r²SCAN+rVV10 single point, 4 runs (32 atoms): from 6 s (45 k-points, spin-polarised) to 13 s (45 k-points, spin-polarised, light settings) on 16 vCPUs (Intel Xeon), summing to 40 s.", "r²SCAN+rVV10 single point (32 atoms, 45 k-points, light settings): 13 s on 4 vCPUs (Intel Xeon).", "r²SCAN+rVV10 relaxation (32 atoms, 75 k-points, 8 steps): 9 s on 16 vCPUs (AMD EPYC).", "r²SCAN+rVV10 single point with band energies, 4 runs (32 atoms, 192 k-points): from 6 s (bands at 19 k-points) to 47 s (bands at 517 k-points) on 16 vCPUs, summing to 71 s.", "Together these used 34 vCPU-minutes."]}}